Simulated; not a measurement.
{"formula": "Cu2CdSiTe4", "space_group": "I-42m", "property": "point defect", "of": {"defect": "Si vacancy"}, "method": {"name": "HSE06 supercell at one k-point, with the atoms held where r²SCAN+rVV10 left them after a search in PBEsol, and corrected for its size", "program": "VASP 6.6.1, with our DFT code for the band gap and the permittivities, our DFT code for the search for higher spins, and pydefect 0.10.1 for the correction", "known_error": "This sort of defect wasn't checked systematically, but donors' levels deeper than 0.1 eV were 0.3 eV from measured ones on average, and anion vacancies' 0.5 eV."}, "notes": ["Charges from +2 to −4 were calculated, in a supercell of 48 atoms whose images lie 11.3 Å apart. There, at one mean-value k-point, away from Γ, VASP relaxed 36 defect structures with PBEsol, and then, with r²SCAN+rVV10, the best at each charge that the defect held. A relaxation stops, often at its first step in the second functional, once it is predicted to gain under 4 meV more in the first or 8 meV in the second, and that gain is counted. One that runs out of steps may have up to 50 meV left. The size correction (after Kumagai and Oba) uses a static permittivity of 12.4 to 12.6 by axis.", "The remaining notes are on the crystal's structure and ground state.", "r²SCAN+rVV10 puts Cu's and Ag's filled d levels too high, so such a compound's gap is typically 0.6 to 1.1 eV too narrow, and can close.", "With spin–orbit coupling a gap in r²SCAN+rVV10 is usually too narrow, so it needn't be nearer the real one than the gap without."], "caution": "Some of these results are doubtful; see the notes after them.", "values": {"host_band_gap_eV": 1.29, "stable_charges": null, "transition_levels": [{"charges": "+2/-1", "above_valence_band_eV": null, "below_conduction_band_eV": null}, {"charges": "-1/-2", "above_valence_band_eV": null, "below_conduction_band_eV": null}, {"charges": "-2/-3", "above_valence_band_eV": 1.11, "below_conduction_band_eV": 0.19}]}, "structure": {"cell": {"a": 6.116, "c": 11.785}, "sites": [["Cu", "4d", 0, 0.5, 0.25], ["Cd", "2a", 0, 0, 0], ["Si", "2b", 0, 0, 0.5], ["Te", "8i", 0.2299, 0.2299, 0.3652]], "relaxed_in": "r²SCAN+rVV10", "starting_structure": "a calculated one from the Materials Project"}, "ground_state": {"method": "r²SCAN+rVV10", "program": "our DFT code", "energy_above_hull_meV_per_atom": 8, "magnetic_order": "none"}, "notes_on_the_results": {"notes": ["VASP then ran HSE06 on seven of the defect's structures and on the perfect cell, with the atoms held. Those are the states that were stable in r²SCAN or might become so, and the hybrid hasn't tested any other charge. The valence-band top is the perfect cell's highest level, moved by r²SCAN's step from its k-point to the true top, and the gap of 1.3 eV is HSE06's by our DFT code. These values leave out spin–orbit coupling, which narrows the ground state's gap by 0.17 eV.", "A hybrid can put a charge's structures and spins in another order than r²SCAN+rVV10 does, and tends to favour bonds between anions. So any other one that r²SCAN+rVV10 had relaxed was to be repeated too, if by r²SCAN+rVV10's differences of energy it would come within 0.2 eV of being stable in HSE06, or within 0.8 eV where it has more such bonds than r²SCAN+rVV10's choice. That added two runs, at a charge of 0, but none of them changes the stable states.", "The level (−2/−3) lies 1.11 eV above the valence-band top and 0.19 eV below the conduction-band bottom.", "At a charge of −3, with one unpaired electron and 43% of the atoms' spin on two Te, its 4 nearest Te (at first 2.55 Å away) move about 0.15 Å inwards. At a charge of −2, with two unpaired electrons and 45% of the atoms' spin on three Te, its 4 nearest Te (at first 2.55 Å away) move about 0.15 Å inwards. At a charge of −1, with one unpaired electron and 45% of the atoms' spin on two Te, its 4 nearest Te (at first 2.55 Å away) move about 0.15 Å inwards. At a charge of +2, one Te atom nearby moves 2.1 Å, into the empty site, and then has 3 Te at 2.87 Å.", "Where a closed shell's last filled and first empty orbitals lay close in energy and were at least partly localised, our DFT code relaxed it in r²SCAN+rVV10 both without spin and as a triplet. For the charge of 0, where they lay 0.18 eV apart, the triplet lies 0.05 eV higher than the closed shell. So the spin at 0 is unsure in r²SCAN+rVV10. Our DFT code then ran HSE06 on both spins, each held at its own structure in r²SCAN+rVV10. In HSE06 the triplet at 0 is 0.07 eV lower than the closed shell, but the closed shell is kept, since the other's wide orbital gains too much by exchange with itself in so small a cell. That is too near for HSE06 to settle the spin. No state with opposed spins and no net moment was sought.", "At a charge of −1 a carrier has a wide orbital, which in so small a cell gains up to 0.10 eV too much by exchange with itself, so it may be bound that much less.", "At a charge of −2 or above, the vacancy's holes can bond the anions around it in many ways. So further starting structures brought those anions together, or moved one towards the empty site. The most promising new structures, if any, were also relaxed in r²SCAN+rVV10, and count where it finds them clearly lower. A still lower one isn't ruled out. That near the conduction-band bottom, and at so high a charge, (−2/−3) may not lie in the gap at all, given the error of the correction for the cell's size.", "These further numbers aren't settled. Another state at a charge of 0 isn't counted, since a carrier is held only weakly or loosely, and a distortion that wasn't calculated might trap it. If it is counted, then by HSE06's own states, at +2, +1, 0, −1, −2, −3 and −4, the uncounted state at a charge of 0 misses being stable by 0.01 eV. The energy of so spread a hole depends on the cell. At its one k-point, the perfect crystal's highest filled level lies 0.15 eV below the valence-band top, and the hole gains up to 0.10 eV by exchange with itself.", "Each charge's spin was chosen at a k-point that splits degenerate levels, and in PBEsol unless another came close there or a triplet was run as above, so a higher one may be the true one. At a charge of +2 it has in effect become Te on Si's site beside a vacancy of Te. No barrier to that change was calculated, so a plain vacancy may persist, with other levels. Only the nearest neighbours are listed, so longer bonds may be left out.", "The closed shell at a charge of −4 didn't come out stable, but may be, since in r²SCAN the size correction and the valence-band top's move to HSE06's come to over two thirds of its level's height.", "The study in r²SCAN has these doubts, which the hybrid hasn't tested. With the Fermi level at the conduction-band bottom, Cu on Si's site and a distant vacancy of Cu together may cost less, so there this vacancy may turn into such a pair.", "Separate calculations, on this crystal or similar ones, suggest that, at a charge of 0, −1, −2, −3 or −4, the vacancy may have a lower structure than this search found, in which an atom of another element has left its own site for the empty one. So the values that this is estimated to change most aren't given, and others may be off by some tenths of an eV. The other values and notes are for the structures that were found, which may persist behind a barrier that wasn't calculated."]}, "run_times": {"this_property": ["Our DFT code, r²SCAN single point, 2 runs (8 atoms): 11 s (75 k-points) and 17 s (200 k-points) on 4 vCPUs (Intel Xeon).", "Our DFT code, r²SCAN single point with band energies, 3 runs (8 atoms, 5×5×5 k-mesh): from 7 s (bands at 4 k-points) to 17 s (bands at 70 k-points) on 4 vCPUs (AMD EPYC), summing to 32 s.", "Our DFT code, HSE06 single point with band energies (8 atoms, 75 k-points, bands at 3 k-points): 75 s on 16 vCPUs (Intel Xeon).", "Our DFT code, r²SCAN DFPT Γ-point phonons, permittivity and Born charges with their ground state (8 atoms, 200 k-points, further k-points of its own for the field's response): 4.3 min on 4 vCPUs (Intel Xeon 6975P-C).", "pydefect, finite-size charge corrections, 39 runs: 2 to 3 s each on 4 vCPUs, summing to 82 s.", "Our DFT code, r²SCAN+rVV10 relaxation of a supercell's atoms, to compare its spins, 2 runs (47 atoms, 1 k-point): 2.6 min (2 steps) and 6.8 min (spin-polarised, 3 steps) on 4 vCPUs (Intel Xeon).", "Our DFT code, HSE06 single point of a supercell, to compare its spins, 2 runs (47 atoms, 1 k-point): 3.0 min and 5.1 min (spin-polarised) on 4 vCPUs (Intel Xeon).", "Its runs, timed or not, include those on the perfect crystal, and the semilocal search for the defect's structures."]}}